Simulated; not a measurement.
{"formula": "LuMn6Sn6", "space_group": "P6/mmm", "property": "relaxed structure and formation energy", "method": {"name": "r²SCAN", "program": "dft", "known_error": "On magnetic metals in our tests, it missed measured formation enthalpies by 0.08 eV per atom and volumes by 2% on average. Its competing phases and elements may have used one too. Put on one zero, their energies agreed within 0.13 meV per atom in nine of ten, but about one magnetic run in fifty ended in another state."}, "notes": ["A learned potential took the relaxation's first steps, and DFT finished it. No distortion of lower symmetry was looked for, except any that an order of spins or orbitals brings, so the crystal may be unstable against one.", "The values with spin–orbit coupling rest on a further run, with no atom moved and the spins started along c. All the others leave it out.", "The hull is built from a list of measured and predicted phases of these elements, in the same method. Most of those were relaxed by a learned potential and then loosely by DFT, which in a few left the potential's cell as it was.", "In our tests the cohesive energies of 22 transition metals missed by 0.4 eV per atom on average, and a compound carries its elements' errors in proportion.", "The states at the Fermi level are averaged over about 0.1 eV.", "A label such as Sn1 counts that element's sites, in the structure's order.", "r²SCAN puts grey tin, the reference for Sn, about 0.1 eV per atom too far below white tin, the metal (against the real difference in Mehl et al., arXiv:2010.07168). So a metal's formation energy can be about 0.1 eV too high for each Sn atom, as our fit to measured intermetallics also finds, with a wide scatter. That changes its energy above the hull only where elemental Sn is a competing phase.", "r²SCAN can give a metal moments that are too large, or that the real one lacks, and can choose the wrong order.", "r²SCAN's large moments on Mn made several metals' volumes over 5% too large in our tests."], "caution": "Some of these results are doubtful; see the notes after them.", "structure": {"cell": {"a": 5.612, "c": 9.073}, "sites": [["Lu", "1a", 0, 0, 0], ["Mn", "6i", 0.5, 0, 0.2467], ["Sn", "2c", "1/3", "2/3", 0], ["Sn", "2d", "1/3", "2/3", 0.5], ["Sn", "2e", 0, 0, 0.3365]], "relaxed_in": "r²SCAN", "before_relaxation": {"source": "a calculated one from the Materials Project", "space_group": "P6/mmm", "cell": {"a": 5.442, "c": 8.999}, "sites": [["Lu", "1a", 0, 0, 0], ["Mn", "6i", 0.5, 0, 0.2479], ["Sn", "2c", "1/3", "2/3", 0], ["Sn", "2d", "1/3", "2/3", 0.5], ["Sn", "2e", 0, 0, 0.3315]]}}, "values": {"formation_energy_eV_per_atom": -0.164, "energy_above_hull_meV_per_atom": 1, "cohesive_energy_eV_per_atom": 3.49, "band_gap_eV": 0.0, "states_at_fermi_level_per_eV_per_atom": 0.51, "unenhanced_sommerfeld_coefficient_mJ_per_K2_per_mol_of_atoms": 1.21, "density_g_per_cm3": 8.17, "volume_Å3_per_atom": 19.03, "magnetic_order": "antiferromagnetic", "kind_of_order_is_decided_in_this_method": true, "net_moment_μB_per_formula_unit": 0.0, "formation_energy_with_spin_orbit_eV_per_atom": -0.163, "band_gap_with_spin_orbit_eV": 0.0, "states_at_fermi_level_with_spin_orbit_per_eV_per_atom": 0.51, "dimensions_of_bonding": 3, "is_polar": false, "nearest_neighbours_Å": {"Mn–Sn": 2.76, "Lu–Sn": 3.05}, "neighbours": {"Lu": "8 Sn (2 at 3.05 and 6 at 3.24 Å) and 12 Mn at 3.59 Å", "Mn": "6 Sn (2 at 2.76, 2 at 2.81 and 2 at 2.92 Å), 4 Mn at 2.81 Å and 2 Lu at 3.59 Å", "Sn1": "6 Mn at 2.76 Å, 3 Sn at 3.24 Å and 3 Lu at 3.24 Å", "Sn2": "6 Mn at 2.81 Å and 9 Sn (3 at 3.24 and 6 at 3.56 Å)", "Sn3": "6 Mn at 2.92 Å, 7 Sn (1 at 2.97 and 6 at 3.56 Å) and 1 Lu at 3.05 Å"}, "lowest_mixture_of_other_formulas": [{"formula": "Mn3Sn2", "space_group": "Pnma", "share_of_atoms": 0.641, "formation_energy_eV_per_atom": -0.062, "structure_is_from": "the Materials Project"}, {"formula": "LuMnSn2", "space_group": "Pbam", "share_of_atoms": 0.308, "formation_energy_eV_per_atom": -0.41, "structure_is_from": "the Materials Project"}, {"formula": "Sn", "share_of_atoms": 0.051}], "energy_above_that_mixture_meV_per_atom": 1}, "measured": ["The measured magnetic order is antiferromagnetic, in a flat spiral of ferromagnetic (001) layers, at 2 K, by neutron diffraction (Venturini et al., Journal of Alloys and Compounds, 1996).", "The measured ordered moment of its Mn atoms is about 2.15 μB, at 2 K, by neutron diffraction (Venturini et al., Journal of Alloys and Compounds, 1996).", "The measured direction of the moments is in the basal plane, at 2 K, by neutron diffraction (Venturini et al., Journal of Alloys and Compounds, 1996).", "A real order can be non-collinear, or repeat over a longer distance than any of the few arrangements that are calculated.", "An ordered moment that is measured by neutrons includes the orbital part, and in an antiferromagnet is lowered by zero-point fluctuations of the spins, while a calculated one is the spin within a sphere."], "notes_on_the_results": {"notes": ["The formation energy is relative to hcp Lu (ferromagnetic in r²SCAN, unlike the real metal; the moments lower it by about 25 meV per atom), antiferromagnetic δ-Mn (lower in r²SCAN than its usual form) and grey Sn.", "Another structure of this formula, one built by analogy with a form of SmMn₆Sn₆, in space group Immm, lies 4 meV per atom above the crystal, which counts as a tie, and has nearly the same volume.", "The relaxed crystal is itself among the listed phases, one from the Materials Project, and the Materials Project or the COD lists a sample in its space group.", "In its magnetic order, a distortion strains the crystal by up to 0.6% and shifts atoms by up to 0.03 Å, which is averaged out in the structure that is given."]}, "run_times": {"relaxation_and_ground_state": ["r²SCAN single point, 5 runs (13 atoms, spin-polarised): from 17 s (75 k-points) to 37 s (245 k-points, light settings) on 4 vCPUs (AMD EPYC), summing to 2.5 min.", "r²SCAN single point, 17 runs (spin-polarised): from 16 s (13 atoms, 245 k-points, light settings) to 99 s (26 atoms, 300 k-points) on 16 vCPUs (AMD EPYC), summing to 9.2 min.", "r²SCAN relaxation, 6 runs (spin-polarised): from 23 s (13 atoms, 245 k-points, 7 steps) to 43 s (13 atoms, 486 k-points, 5 steps) on 16 vCPUs (AMD EPYC), summing to 3.5 min.", "r²SCAN single point with band energies (26 atoms, 300 k-points, bands at 141 k-points, spin-polarised): 2.9 min on 16 vCPUs (AMD EPYC).", "r²SCAN single point with density of states (26 atoms, 45 k-points, 360-point k-mesh for the density of states, spin-polarised): 69 s on 16 vCPUs (AMD EPYC).", "r²SCAN+SOC single point with density of states (26 atoms, 45 k-points, 360-point k-mesh for the density of states): 40 min on 16 vCPUs (AMD EPYC).", "Together these used 15 vCPU-hours."]}}